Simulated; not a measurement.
{"formula": "ThIr3B2", "space_group": "P6/mmm", "property": "electron–phonon coupling and superconductivity", "method": {"name": "An attempt at harmonic phonons and their coupling to the electrons by linear response in r²SCAN, without spin–orbit coupling, and then at the isotropic Eliashberg equations, with an assumed μ* of 0.13, the conventional value (arXiv:cond-mat/9604124), which we take at the phonons' root mean square energy", "program": "dft", "known_error": "In our tests on 39 superconductors it gave 0.3 to 5.5 times the measured transition temperature, and typically 1.3 times, on 20 its λ was typically 1.5 times the value inferred from experiment, and a few metals that hardly superconduct, or don't, got transitions of up to 12 K."}, "notes": ["The DFT code relaxed the crystal again in r²SCAN, where its volume is the same. Linear response gave its harmonic phonons and their coupling to the electrons, on a mesh that stands for a supercell 13 Å wide. The electrons' smearing of 0.4 eV, with which the phonons were calculated, can hide a weak charge-density wave. For the sums over the Fermi surface, the phonons and their coupling were interpolated onto a much denser mesh.", "Spin–orbit coupling is left out, which may matter with Th and Ir.", "The remaining notes are on the crystal's structure and ground state.", "A real form can lie above another if it is made at high pressure or temperature. DFT can also misrank two forms, as r²SCAN puts rutile above anatase, and hcp Co above bcc."], "caution": "Some of these results are doubtful; see the notes after them.", "structure": {"cell": {"a": 5.467, "c": 3.231}, "sites": [["Th", "1a", 0, 0, 0], ["Ir", "3g", 0.5, 0, 0.5], ["B", "2c", "1/3", "2/3", 0]], "relaxed_in": "r²SCAN", "starting_structure": "a measured one from the Crystallography Open Database"}, "values": {"electron_phonon_coupling_lambda": null, "superconducting_temperature_K": null}, "measured": ["The measured superconducting critical temperature is 2.09 K (quoted by Buzea and Yamashita, arXiv:cond-mat/0108265, 2001)."], "ground_state": {"method": "r²SCAN", "program": "dft", "energy_above_hull_meV_per_atom": 23, "magnetic_order": "antiferromagnetic", "kind_of_order_is_decided_in_this_method": false}, "notes_on_the_results": {"notes": ["No value is given. The ground state has moments, which a run in PBEsol didn't keep, and this calculation is of the crystal without them.", "The run's numbers follow all the same. They may be far off.", "Coupling: λ = 0.78, with 0.37 states per eV per atom at r²SCAN's Fermi level. The phonons that couple have a logarithmic mean of 10.7 meV and a root mean square of 18.5 meV, so λ⟨ω²⟩ = 267 meV². That product goes inversely as the mass of the atoms that move, so it weighs light atoms most, and compares the strength of scattering only between crystals of like masses. The highest phonon is 84.5 meV.", "Phonons under 9.5 meV give half of λ. By wavevector, the 36% of the zone that couples most strongly gives half. The three lowest of the 18 branches give 45%. By the atoms that move, Th gives 0.24, Ir gives 0.47 and B gives 0.07.", "Transition: the isotropic Eliashberg equations give 4.0 K with an assumed repulsion of μ* = 0.13 at the phonons' root mean square energy, 5.1 K with 0.10 and 3.0 K with 0.16. McMillan's formula gives 4.4 K, and Allen and Dynes's 4.6 K.", "The anisotropic equations, which let the gap vary over the Fermi surface as it can in a clean crystal, and follow the density of states away from the Fermi level, give 4.2 K. At a quarter of that temperature, the middle 90% of the states at the Fermi level have gaps of 0.46 to 0.86 meV, a spread of 67% of their mean.", "The coupling makes the electrons 1 + λ = 1.78 times as heavy, and with that their heat capacity over the temperature is γ = 9.36 mJ/(mol K²) per formula unit. The bands alone give a plasma energy of E = 5.0 eV and a Fermi speed of v = 0.60 × 10⁶ m/s, in the mean over directions. Without defects, the London penetration depth is then ħc√(1 + λ)/E = 53 nm. Mitrović's fit gives a superconducting gap of Δ = 0.631 meV for the isotropic transition, and so a coherence length of ħv/(πΔ(1 + λ)) = 112 nm.", "With an eighth of the points on the mesh for the Fermi surface, λ comes out within 1%, and the transition within 0.1 K. The full mesh's density of states is within 3% of the converged one. The phonons' own mesh wasn't refined. At q = (0.5, 0, 0) and q = (0.5, 0, 0.5) in the reciprocal axes of the cell that is given, where a distortion would double the primitive cell, the phonons are merely interpolated, so an instability there could be missed.", "The remaining notes are on the crystal's structure and ground state.", "The crystal lies 23 meV per atom above another structure of this formula, one from our own calculations in space group Ama2.", "The magnetic order is undecided, since the lowest states are too close to rank with confidence. Only some starts reach its moments, and DFT often gives such a metal moments that the real one lacks, so this one's may not be real."]}, "run_times": {"this_property": ["r²SCAN single point, 2 runs (6 atoms): 5 s (175 k-points) and 9 s (1,215 k-points) on 4 vCPUs (AMD EPYC).", "r²SCAN relaxation (6 atoms, 588 k-points, 4 steps): 14 s on 4 vCPUs (AMD EPYC).", "r²SCAN DFPT electron–phonon coupling with its ground state, Boltzmann resistivity and Eliashberg equations (6 atoms, 972 k-points, 36-point q-mesh, 18,432-point fine k- and q-mesh): 6.3 min on 60 vCPUs (Intel Xeon).", "Together these used 6.4 vCPU-hours."]}}